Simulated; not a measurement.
{"formula": "Gd3In", "space_group": "Pm-3m", "property": "Bader charges", "method": {"name": "r²SCAN, with Bader's analysis of the density", "program": "our DFT code", "known_error": "In our tests on over 100 crystals, our DFT code's and VASP's mean charges of an element differed by 0.01 e in the median, and by about 0.3 e at most, in perchlorates, where our DFT code's match a calculation with all the electrons."}, "notes": ["A Bader charge is not an oxidation state: in a salt it's usually smaller, and in an alloy it also counts how the atoms share the space.", "Our own script averages the atoms' charges, and gives any maximum of the density on a bond between two like atoms of a non-metal or metalloid to those atoms.", "Electrons between the atoms, as in an electride, count as an atom's unless the density has a maximum there.", "The remaining notes are on the crystal's structure and ground state.", "r²SCAN can choose the wrong magnetic order in a metal."], "caution": "The crystal's structure or ground state is in some doubt; see the notes after the results.", "structure": {"cell": {"a": 4.887}, "sites": [["Gd", "3c", 0, 0.5, 0.5], ["In", "1a", 0, 0, 0]], "relaxed_in": "r²SCAN", "starting_structure": "a calculated one from the Materials Project"}, "values": {"mean_charges_e": {"Gd": 0.67, "In": -2.0}, "mean_basin_volumes_Å3": {"Gd": 25.3, "In": 40.7}}, "ground_state": {"method": "r²SCAN", "program": "our DFT code", "energy_above_hull_meV_per_atom": 0, "magnetic_order": "ferromagnetic"}, "notes_on_the_results": {"notes": ["The remaining notes are on the crystal's structure and ground state.", "Learned potentials relaxed some other structures of this formula and put them higher, and DFT didn't calculate them, so one may still be lower."]}, "run_times": {"this_property": ["Our DFT code, r²SCAN single point with Bader charges (4 atoms, 2,048 k-points, spin-polarised): 75 s on 4 vCPUs (Intel Xeon)."]}}